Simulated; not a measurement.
{"material": "amorphous Hf₇₇Al₂₃ oxide", "nominal_atomic_percent": {"Al": 7.97, "Hf": 26.69, "O": 65.34}, "how_its_cells_were_made": "The learned potential PET-MAD-S 1.6 cooled 6 melts of about 100 atoms (starting temperature 4200 to 4500 K) at 91 to 98 K/ps, with its pressure corrected to DFT's, to 45% of their starting temperature, and then to 300 K in a few ps. VASP, in r²SCAN+rVV10 without spin, then relaxed each glass's atoms and volume at 0 K. Springs kept the hot anions from pairing. So fast a quench leaves more disorder than a real glass has, and the composition may really crystallise or unmix.", "cells": 6, "density": {"method": "The volume that VASP's r²SCAN+rVV10 gave after the learned potential's quench.", "known_error": "It was 4% from the measured density (root mean square) in 45 oxide glasses and dense films.", "g_per_cm3": 8.33}, "thermal_conductivity": {"method": "Calculated by the harmonic theory of Allen and Feldman, in r²SCAN+rVV10 without spin, by our plane-wave PAW DFT code. That relaxed each cell's atoms again at its volume, to 0.003 eV/Å, and found its force constants by perturbation theory, at 500 eV and Γ. They were interpolated to 4×4×4 wavevectors, with the long-ranged forces of the Born charges. A mode's diffusivity sums its couplings to the others by the heat flux, and we gave that sum's delta function a Gaussian's standard deviation of 1.2 to 1.3 meV, which is four spacings of the lower half of the modes. The modes have Bose–Einstein statistics, and the structure is frozen at every temperature. Anharmonicity, the long free paths of sound waves, any electrons' heat and a film's interfaces are left out.", "known_error": "It usually reads low, and it failed its check on films. For about 55 bulk oxide glasses at room temperature, it gave a median 0.8 of the measured value, and 0.65 to 1.1 for eight in ten. About a quarter of those were measured as diffusivities, which we multiplied by our own heat capacities. For 19 oxide and nitride films the median was 0.8 too, but that range was 0.5 to 1.6, and it predicted the changes between one laboratory's films no better than assuming none. In–Zn and In–Ga–Zn oxides read 0.45 to 0.75, and no oxide of Hf or Zr could be checked. Other temperatures are nearly unchecked, and the cold values can be much lower still, as Si₃N₄'s was at 100 K.", "numerical_tests": "In tests on three to fourteen oxide cells each, other k-points, a higher cutoff or HSE06 moved the value at 300 K by under 2%. Twice the atoms moved Al₂O₃'s by 2%, and SiO₂'s by −1 ± 8%. VASP's force constants, with our own sum, agreed within 3% in two cells.", "cautions": ["Some of these results are doubtful; see the notes after them."], "at_300_k_w_per_m_k": 0.845, "its_standard_error_over_the_cells": 0.02, "by_cell_at_300_k_w_per_m_k": {"1": 0.791, "2": 0.905, "3": 0.839, "4": 0.871, "5": 0.809, "6": 0.852}, "thermal_diffusivity_at_300_k_mm2_per_s": 0.333, "by_temperature_w_per_m_k": {"100 K": 0.387, "150 K": 0.548, "200 K": 0.677, "250 K": 0.774, "300 K": 0.845, "400 K": 0.936, "500 K": 0.988, "600 K": 1.02}, "notes_on_the_results": {"cautions": ["In cell 2, the Bragg reflections are near or over our limit for a glass, so there may be some crystalline order."]}}, "minimum_thermal_conductivity": {"method": "Cahill and Pohl's formula, for comparison, with the speeds of sound from Voigt's averages of VASP's r²SCAN+rVV10 elastic constants. For those a learned potential proposed how the ions follow a strain.", "known_error": "For about 75 oxides and nitrides, the value at 300 K was a median 1.0 times the measured one, and 0.7 to 1.6 for eight in ten. Such cells' Young's moduli average about a fifth under the measured ones, so the speeds are probably a tenth low.", "longitudinal_and_transverse_speeds_km_per_s": [4.91, 2.66], "at_300_k_w_per_m_k": 0.97, "at_high_temperature_w_per_m_k": 1.1}, "thermodynamics": {"method": "Our harmonic sums over the same r²SCAN+rVV10 modes of our DFT code, at constant volume.", "known_error": "They weren't checked against measurements. They leave out anharmonicity, expansion, the glass transition and the configurational entropy.", "heat_capacity_j_per_g_k": {"100 K": 0.121, "150 K": 0.184, "200 K": 0.235, "250 K": 0.275, "300 K": 0.304, "400 K": 0.342, "500 K": 0.365, "600 K": 0.378}, "vibrational_entropy_at_300_k_j_per_k_and_mole_of_atoms": 18.9, "zero_point_energy_mev_per_atom": 72.2}, "vibrations": {"method": "Our sums over the same harmonic r²SCAN+rVV10 modes and Allen–Feldman diffusivities of our DFT code, with the cells pooled. A participation ratio is 1 where all atoms share a mode's energy equally.", "known_error": "They weren't checked against measurements. In four cells of various glasses, VASP's wavenumbers agreed within about 5 cm⁻¹ (root mean square). So small a cell describes the lowest band poorly, and overstates a localised mode's participation ratio.", "columns": ["per cent of the modes", "their mean diffusivity in mm²/s", "per cent of the conductivity at 300 K", "their mean participation ratio at Γ", "per cent of the infrared intensity at Γ, by the Born charges of every cell"], "by_wavenumber_per_cm": {"0 to 100": [8.8, 0.538, 19.2, 0.21, 0.8], "100 to 200": [17.6, 0.344, 23.7, 0.27, 3.6], "200 to 300": [13.9, 0.268, 13.5, 0.36, 15.2], "300 to 400": [13.8, 0.319, 14.2, 0.38, 23.3], "400 to 500": [13.9, 0.321, 12.5, 0.35, 20.8], "500 to 600": [12.2, 0.28, 8.1, 0.32, 17.5], "600 to 700": [8.5, 0.301, 4.9, 0.29, 8.8], "700 to 800": [7.1, 0.271, 3.0, 0.23, 5.9], "800 to 900": [3.5, 0.17, 0.7, 0.12, 3.0], "900 to 1000": [0.6, 0.048, 0.0, 0.03, 0.9], "1000 to 1100": [0.1, 0.054, 0.0, 0.02, 0.2]}}, "dielectric_response": {"method": "Perturbation theory in r²SCAN+rVV10 by our DFT code, on a shifted 2×2×2 mesh, with the ions' part from the harmonic modes at Γ. One soft mode can dominate that part in a cell, so these are medians over every cell.", "known_error": "These weren't themselves checked against measurements. In 356 oxide cells both constants were a median 2% above those of a method in VASP, whose static constant erred by about 25% against measured oxides. That one was 1.6 to 1.8 times too high for five of nine films with much La or Zr, and only 0.4 to 0.6 of the four highest measured constants, those of Nb₂O₅, SrTa₂O₆, LaLuO₃ and a bismuth borate.", "electronic_dielectric_constant": 4.11, "static_dielectric_constant": 16.8, "mean_born_charges_e": {"Al": 3.03, "Hf": 4.86, "O": -2.35}}, "run_times": ["r²SCAN+rVV10 relaxation, perturbation theory with a field and Allen–Feldman sums in our DFT code, 6 runs (98 to 101 atoms): 543 to 937 s each on 16 vCPUs (AMD EPYC, Intel Xeon)."]}